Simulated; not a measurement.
{"formula": "NaTaCl6", "space_group": "P2_1/c", "property": "relaxed structure and formation energy", "method": {"name": "r²SCAN+rVV10", "program": "dft", "known_error": "On layered crystals in our tests, it missed measured formation enthalpies by 0.08 eV per atom and volumes by 1.9% on average. Its competing phases and elements may have used any of our builds. Put on one zero, their energies agreed within 0.13 meV per atom in nine of ten, but about one magnetic run in fifty ended in another state."}, "notes": ["A learned potential took the relaxation's first steps, and DFT finished it. No distortion of lower symmetry was looked for, except any that an order of spins or orbitals brings, so the crystal may be unstable against one.", "The values with spin–orbit coupling rest on a further run, with no atom moved. All the others leave it out.", "The hull is built from a list of measured and predicted phases of these elements, in the same method. Most of those were relaxed by a learned potential and then loosely by DFT, which in a few left the potential's cell as it was.", "In our tests the cohesive energies of 22 transition metals missed by 0.4 eV per atom on average, and a compound carries its elements' errors in proportion.", "A label such as Cl1 counts that element's sites, in the structure's order.", "The formation energy is relative to bcc Na, bcc Ta and Cl₂ molecules.", "Our list of phases has no other structure of this formula, so none was compared.", "The gap of a halide in r²SCAN+rVV10 is typically 25 to 35% too narrow, by our tests."], "structure": {"cell": {"a": 6.334, "b": 6.8, "c": 18.701, "beta": 91.24}, "sites": [["Na", "4e", 0.2056, 0.1883, 0.2531], ["Ta", "4e", 0.2584, 0.7147, 0.6139], ["Cl", "4e", 0.0484, 0.0349, 0.846], ["Cl", "4e", 0.0819, 0.0083, 0.6542], ["Cl", "4e", 0.1086, 0.7473, 0.0032], ["Cl", "4e", 0.382, 0.6833, 0.7395], ["Cl", "4e", 0.4142, 0.0834, 0.0896], ["Cl", "4e", 0.4428, 0.106, 0.4097]], "relaxed_in": "r²SCAN+rVV10", "before_relaxation": {"source": "a measured one from the Crystallography Open Database", "space_group": "P2_1/c", "cell": {"a": 6.449, "b": 6.88, "c": 18.989, "beta": 90.87}, "sites": [["Na", "4e", 0.2131, 0.1928, 0.252], ["Ta", "4e", 0.2558, 0.7173, 0.6133], ["Cl", "4e", 0.0428, 0.0386, 0.8465], ["Cl", "4e", 0.0783, 0.0039, 0.6529], ["Cl", "4e", 0.115, 0.7481, 0.0046], ["Cl", "4e", 0.375, 0.6876, 0.737], ["Cl", "4e", 0.4123, 0.0748, 0.0909], ["Cl", "4e", 0.4531, 0.103, 0.4088]]}}, "values": {"formation_energy_eV_per_atom": -1.793, "energy_above_hull_meV_per_atom": 0, "cohesive_energy_eV_per_atom": 3.96, "band_gap_eV": 3.19, "gap_is_direct": true, "least_direct_gap_eV": 3.19, "density_g_per_cm3": 3.44, "volume_Å3_per_atom": 25.17, "magnetic_order": "none", "formation_energy_with_spin_orbit_eV_per_atom": -1.791, "band_gap_with_spin_orbit_eV": 3.11, "least_direct_gap_with_spin_orbit_eV": 3.13, "dimensions_of_bonding": 2, "is_polar": false, "nearest_neighbours_Å": {"Ta–Cl": 2.27, "Na–Cl": 2.75}, "neighbours": {"Na": "8 Cl (6 at 2.75 to 2.87 and 2 at 3.31 to 3.43 Å) [1 more Cl at 3.83 Å]", "Ta": "6 Cl at 2.27 to 2.47 Å [TaCl₆ octahedron, angles 84 to 95°]", "Cl1, Cl2 and Cl4": "1 Ta at 2.42 to 2.47 Å and 2 Na at 2.75 to 2.87 Å", "Cl3": "1 Ta at 2.27 Å", "Cl5 and Cl6": "1 Ta at 2.30 Å and 1 Na at 3.31 to 3.43 Å"}, "shortest_distances_of_other_pairs_Å": {"Na–Ta": 3.8}, "lowest_mixture_of_other_formulas": [{"formula": "TaCl5", "space_group": "C2/m", "share_of_atoms": 0.75, "formation_energy_eV_per_atom": -1.654, "structure_is_from": "the Materials Project"}, {"formula": "NaCl", "space_group": "Fm-3m", "share_of_atoms": 0.25, "formation_energy_eV_per_atom": -2.147, "structure_is_from": "the Materials Project"}], "energy_above_that_mixture_meV_per_atom": -15}, "measured": ["Measured at an unlisted temperature: a = 6.449 Å, b = 6.880 Å, c = 18.989 Å and β = 90.87° (Henke, Zeitschrift für Kristallographie 198, 1, 1992; COD 8103948). The relaxed volume is 4.4% smaller. In the measured cell, the relaxed fractional coordinates put every atom within 0.08 Å of its measured place.", "Measured on NaTaCl6 (phase not stated): formation enthalpy -1288.6 kJ/mol (single crystal, 298 K).", "Measured on NaTaCl6 (phase not stated): formation enthalpy -1288.6 kJ/mol, or -1.6694 eV/atom (single crystal, 298 K).", "Measured on NaTaCl6 (phase not stated): formation enthalpy -1.6694 eV/atom (single crystal, 298 K).", "Measured: volume 26.33 Å³/atom (diffraction)."], "notes_on_the_results": {"notes": ["Through its 8 Cl, Na shares a face with 1 Ta, edges with 2 Na and 2 Ta, and corners with 2 Na and 1 Ta. Through its 6 Cl, Ta shares a face with 1 Na, edges with 2 Na, and a corner with 1 Na.", "The strongest bonds, judged by their lengths, form layers, and the shortest contact between those is Cl–Cl at 3.55 Å.", "The relaxed crystal is itself among the listed phases, one from the Materials Project, and the Materials Project or the COD lists a sample in its space group.", "No moments survive from a start with parallel spins.", "The band gap is direct, at Γ. The conduction bands are as low at the zone-boundary point k = (0.5, 0, 0), to within 0.01 eV. Here k is in the reciprocal axes of the conventional cell."]}, "run_times": {"relaxation_and_ground_state": ["The learned potential PET-MAD, first guess at the structure, which DFT may not use (32 atoms): 13 s on 4 vCPUs (Intel Xeon).", "r²SCAN+rVV10 single point (32 atoms, 12 k-points, spin-polarised): 18 s on 16 vCPUs (Intel Xeon).", "r²SCAN+rVV10 single point (32 atoms, 9 k-points): 25 s on 4 vCPUs (AMD EPYC).", "r²SCAN+rVV10 relaxation, 2 runs (32 atoms): 18 s (50 k-points, 2 steps) and 23 s (12 k-points, 8 steps) on 16 vCPUs (AMD EPYC).", "r²SCAN+rVV10 single point with band energies, 3 runs (32 atoms, 12 k-points): from 14 s (bands at 11 k-points) to 56 s (bands at 56 k-points) on 16 vCPUs, summing to 90 s.", "r²SCAN+rVV10+SOC single point with band energies (32 atoms, 9 k-points, bands at 13 k-points): 35 s on 16 vCPUs (AMD EPYC).", "Together these used 52 vCPU-minutes."]}}